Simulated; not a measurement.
{"formula": "VRh4Zn3", "space_group": "Pmmm", "property": "Bader charges", "method": {"name": "r²SCAN, with Bader's analysis of the density", "program": "our DFT code", "known_error": "In our tests on over 100 crystals, our DFT code's and VASP's mean charges of an element differed by 0.01 e in the median, and by about 0.3 e at most, in perchlorates, where our DFT code's match a calculation with all the electrons."}, "notes": ["Sites are numbered by element in the order of the structure's list, and are given only where an element's atoms differ by 0.05 e or more.", "A Bader charge is not an oxidation state: in a salt it's usually smaller, and in an alloy it also counts how the atoms share the space.", "Our own script averages the atoms' charges, and gives any maximum of the density on a bond between two like atoms of a non-metal or metalloid to those atoms.", "Electrons between the atoms, as in an electride, count as an atom's unless the density has a maximum there."], "caution": "The crystal's structure or ground state is in some doubt; see the notes after the results.", "structure": {"cell": {"a": 3.07, "b": 4.206, "c": 8.289}, "sites": [["V", "1a", 0, 0, 0], ["Rh", "1f", 0.5, 0.5, 0], ["Rh", "1h", 0.5, 0.5, 0.5], ["Rh", "2s", 0.5, 0, 0.2369], ["Zn", "1c", 0, 0, 0.5], ["Zn", "2r", 0, 0.5, 0.2527]], "relaxed_in": "r²SCAN", "starting_structure": "a calculated one from the Alexandria database"}, "values": {"mean_charges_e": {"V": 1.29, "Rh": -0.64, "Zn": 0.42}, "charges_of_unlike_sites_e": {"Rh1": -0.73, "Rh2": -0.53, "Rh3": -0.64}, "mean_basin_volumes_Å3": {"V": 8.9, "Rh": 16.5, "Zn": 10.7}}, "ground_state": {"method": "r²SCAN", "program": "our DFT code", "energy_above_hull_meV_per_atom": 24, "magnetic_order": "ferromagnetic", "kind_of_order_is_decided_in_this_method": false}, "notes_on_the_results": {"notes": ["The remaining notes are on the crystal's structure and ground state.", "Another structure of this formula, one built by analogy with a form of ScRh₄Zn₃, in space group R-3m, lies 22 meV per atom below the crystal.", "The magnetic order is undecided, since the lowest states are too close to rank with confidence. DFT often gives a metal weak moments that the real one lacks, so this one's may not be real."]}, "run_times": {"this_property": ["Our DFT code, r²SCAN single point with Bader charges (8 atoms, 768 k-points, spin-polarised): 51 s on 16 vCPUs (AMD EPYC)."]}}